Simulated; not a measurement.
{"series": "Defects on O's site in ZnO, at a charge of +3, as scatterers of heat", "what_changes": "the guest", "about": "These values are gathered from the members' own records, and the series may have further members that aren't given here. A pair of members is compared in the methods that have both. The methods disagree on it if two put it in opposite orders, each by more than any stated margin, and it's otherwise too close to tell if one is within that margin. Signs are counted likewise. A percentage is null where the mean size is within the margin. Agreement between methods doesn't show that they're right.", "quantities": [{"quantity": "the thermal resistivity that 1e20 defects per cm³ add at 300 K, in m K/kW"}, {"quantity": "the fall in the conductivity, as a mean over directions, at 300 K with 1e20 defects per cm³, in per cent"}, {"quantity": "the guest's mean stiffness against being moved alone, as a change in per cent from that of the atom that it replaces"}]}